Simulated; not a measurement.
{"formula": "CsCuScF6", "space_group": "Imma", "property": "band gap", "method": {"name": "HSE06, without phonons or spin–orbit coupling", "program": "dft", "known_error": "In our tests on 44 magnetic insulators of 3d metals, HSE06 missed the measured gap, mostly an edge of absorption, by 0.7 eV on average, and was usually too wide."}, "notes": ["Excitations within a partly filled d shell can absorb light far below this gap.", "Coordinates of k are in the reciprocal axes of the conventional cell.", "The remaining notes are on the crystal's structure and ground state.", "r²SCAN can choose the wrong magnetic order, or give one to a crystal that really has none."], "values": {"band_gap_eV": 4.59, "gap_type": "indirect", "valence_top_at": "zone-boundary point k = (0, 0, 1)", "conduction_bottom_at": "zone-boundary point k = (0.5, 0, 0.5)", "least_direct_gap_eV": 4.68, "least_direct_gap_at": "zone-boundary point k = (0, 0, 1)", "sizes_of_the_largest_moments_within_atomic_spheres_μB": {"Cu": 0.83}}, "structure": {"cell": {"a": 7.154, "b": 7.696, "c": 10.831}, "sites": [["Cs", "4e", 0, 0.25, 0.5991], ["Cu", "4c", 0.25, 0.25, 0.25], ["Sc", "4a", 0, 0, 0], ["F", "4e", 0, 0.25, 0.3031], ["F", "4e", 0, 0.25, 0.9349], ["F", "16j", 0.2033, 0.056, 0.1199]], "relaxed_in": "r²SCAN", "starting_structure": "a calculated one from the Materials Project"}, "ground_state": {"method": "r²SCAN", "program": "dft", "energy_above_hull_meV_per_atom": 5, "band_gap_eV": 1.17, "magnetic_order": "antiferromagnetic"}, "run_times": {"this_property": ["HSE06 single point with band energies (18 atoms, 3×3×3 k-mesh, bands at 5 k-points, spin-polarised): 30 s on 16 vCPUs (AMD EPYC)."]}}